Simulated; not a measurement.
{"formula": "Bi2Cu2Al2S3Cl8", "space_group": "P6_3/m", "property": "orbital make-up of the electronic states", "method": {"name": "r²SCAN+rVV10, with Löwdin's projections of the states", "program": "our DFT code", "known_error": "In our tests on 61 crystals, our DFT code and VASP agreed within 0.05 eV on a centre and 1 point on a share nine times in ten, but another choice of orbitals often changes a share by 10 to 60% of itself, and typically moves a centre by 0.1 eV, or by 0.3 for an early metal's d and 0.7 for a metal's p."}, "notes": ["Our DFT code projects the states on free atoms' orbitals, made orthogonal by Löwdin's method, and our own script averages over energy, so counts and shares are approximate.", "A shell's centre is the mean energy of the middle 80% of its filled states, over all its element's atoms, and its marks are the means around their 10% and 90% points. Its count includes its share of the bonds, so a formally empty shell has one too.", "Energies are from the valence-band top, and states are counted down to −12 eV, or −17 for Bi 6s, Bi 6p, Al 3p, S 3p and Cl 3p. A shell may have gaps between its marks, so its centre is a mean and needn't be a level. Weight in a distant band can pull a mark far out, and the centre too.", "The shares of the highest filled and the lowest empty state are means over any states that are degenerate with them. Those within 0.3 eV can differ, since a flatter band nearby can outweigh that state.", "The rest of the states lies in shells that aren't named, such as most elements' outer s, or in no orbital, as between the atoms. Most metals' empty p shells aren't projected on, so their neighbours' counts and shares take in part of that weight.", "These states are calculated without spin–orbit coupling, which would split Bi 6p.", "The remaining notes are on the crystal's structure and ground state.", "r²SCAN+rVV10 puts Cu's and Ag's filled d levels too high, so such a compound's gap is typically 1 to 2 eV too narrow, and can close.", "With spin–orbit coupling a gap in r²SCAN+rVV10 is usually too narrow, so it needn't be nearer the real one than the gap without."], "caution": "The crystal's structure or ground state is in some doubt; see the notes after the results.", "values": {"filled_shells": {"Bi 6s": {"electrons_per_atom": 1.9, "centre_eV": -11.12, "lower_mark_eV": -14.5, "upper_mark_eV": -5.4}, "Bi 6p": {"electrons_per_atom": 2.1, "centre_eV": null, "lower_mark_eV": null, "upper_mark_eV": -1.5}, "Cu 3d": {"electrons_per_atom": 9.8, "centre_eV": -1.8, "lower_mark_eV": -3.7, "upper_mark_eV": -1.0}, "Al 3p": {"electrons_per_atom": 1.5, "centre_eV": null, "lower_mark_eV": null, "upper_mark_eV": -4.1}, "S 3p": {"electrons_per_atom": 4.7, "centre_eV": -4.03, "lower_mark_eV": -6.2, "upper_mark_eV": -1.4}, "Cl 3p": {"electrons_per_atom": 5.5, "centre_eV": -3.99, "lower_mark_eV": -6.0, "upper_mark_eV": -2.7}}, "shares_within_0.3_eV_of_the_valence_band_top_percent": {"Cu 3d": 54, "S 3p": 37, "Bi 6p": 3, "Cl 3p": 1, "the rest": 5}, "shares_within_0.3_eV_of_the_conduction_band_bottom_percent": {"Bi 6p": 67, "S 3p": 12, "Cl 3p": 4, "Bi 6s": 2, "Al 3p": 1, "the rest": 14}, "shares_of_the_highest_filled_state_percent": {"Cu 3d": 53, "S 3p": 41, "Bi 6p": 2, "the rest": 4}, "shares_of_the_lowest_empty_state_percent": {"Bi 6p": 68, "S 3p": 11, "Cl 3p": 2, "Bi 6s": 2, "the rest": 17}}, "structure": {"cell": {"a": 6.538, "c": 22.747}, "sites": [["Bi", "4f", "1/3", "2/3", 0.6738], ["Cu", "2a", 0, 0, 0.25], ["Cu", "2c", "1/3", "2/3", 0.25], ["Al", "4f", "1/3", "2/3", 0.0775], ["S", "6h", 0.3532, 0.0203, 0.25], ["Cl", "4f", "1/3", "2/3", 0.515], ["Cl", "12i", 0.0871, 0.7592, 0.1146]], "relaxed_in": "r²SCAN+rVV10", "starting_structure": "a calculated one from the Materials Project"}, "ground_state": {"method": "r²SCAN+rVV10", "program": "our DFT code", "energy_above_hull_meV_per_atom": 8, "magnetic_order": "none"}, "notes_on_the_results": {"notes": ["Part of Bi 6p lies far down, among the s bands, which pull its lower mark down to −12.4 eV, and can pull its centre too, which comes out at −5.06 eV, so neither is given as a value.", "Part of Al 3p lies far down, among the s bands, which pull its lower mark down to −16.5 eV, and can pull its centre too, which comes out at −9.78 eV, so neither is given as a value.", "The remaining notes are on the crystal's structure and ground state.", "The ground state's band edges weren't searched for again with spin–orbit coupling, so its gap with that may be too wide."]}, "run_times": {"this_property": ["Our DFT code, r²SCAN+rVV10 single point with density of states (34 atoms, 75 k-points, 300-point k-mesh for the density of states): 71 s on 16 vCPUs (AMD EPYC)."]}}